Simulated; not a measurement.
{"formula": "Au2Sb", "space_group": "Cmcm", "property": "relaxed structure and formation energy", "method": {"name": "r²SCAN", "program": "dft", "known_error": "On compounds other than oxides and halides in our tests, it missed measured formation enthalpies by 0.06 eV per atom and volumes by 1.6% on average. Its competing phases and elements may have used any of our builds. Put on one zero, their energies agreed within 0.13 meV per atom in nine of ten, but about one magnetic run in fifty ended in another state."}, "notes": ["A learned potential took the relaxation's first steps, and DFT finished it. No distortion of lower symmetry was looked for, except any that an order of spins or orbitals brings, so the crystal may be unstable against one.", "The values with spin–orbit coupling rest on a further run, with no atom moved. All the others leave it out.", "The hull is built from a list of measured and predicted phases of these elements, in the same method. Most of those were relaxed by a learned potential and then loosely by DFT, which in a few left the potential's cell as it was.", "In our tests the cohesive energies of 22 transition metals missed by 0.4 eV per atom on average, and a compound carries its elements' errors in proportion.", "The states at the Fermi level are averaged over about 0.1 eV.", "A label such as Au1 counts that element's sites, in the structure's order.", "The formation energy is relative to fcc Au and rhombohedral Sb."], "structure": {"cell": {"a": 4.039, "b": 11.746, "c": 5.569}, "sites": [["Au", "4c", 0, -0.0044, 0.25], ["Au", "4c", 0, 0.66, 0.25], ["Sb", "4c", 0, 0.334, 0.25]], "relaxed_in": "r²SCAN", "before_relaxation": {"source": "a calculated one from the Alexandria database", "space_group": "Cmcm", "cell": {"a": 4.188, "b": 11.697, "c": 5.573}, "sites": [["Au", "4c", 0, 0.0016, 0.25], ["Au", "4c", 0, 0.6651, 0.25], ["Sb", "4c", 0, 0.3414, 0.25]]}}, "values": {"formation_energy_eV_per_atom": 0.016, "energy_above_hull_meV_per_atom": 46, "cohesive_energy_eV_per_atom": 3.11, "band_gap_eV": 0.0, "states_at_fermi_level_per_eV_per_atom": 0.39, "unenhanced_sommerfeld_coefficient_mJ_per_K2_per_mol_of_atoms": 0.91, "density_g_per_cm3": 12.96, "volume_Å3_per_atom": 22.02, "magnetic_order": "none", "formation_energy_with_spin_orbit_eV_per_atom": 0.02, "band_gap_with_spin_orbit_eV": 0.0, "states_at_fermi_level_with_spin_orbit_per_eV_per_atom": 0.4, "dimensions_of_bonding": 3, "is_polar": false, "nearest_neighbours_Å": {"Au–Sb": 2.77}, "neighbours": {"Au1": "2 Sb at 2.77 Å and 4 Au at 2.79 Å", "Au2": "4 Sb (2 at 2.79 and 2 at 2.87 Å) and 2 Au at 2.79 Å", "Sb": "6 Au (2 at 2.77, 2 at 2.79 and 2 at 2.87 Å) [octahedron]"}, "shortest_distances_of_other_pairs_Å": {"Sb–Sb": 3.97}, "lowest_mixture_of_other_formulas": [{"formula": "AuSb2", "space_group": "Pa-3", "share_of_atoms": 0.5, "formation_energy_eV_per_atom": -0.059, "structure_is_from": "the Materials Project"}, {"formula": "Au", "share_of_atoms": 0.5}], "energy_above_that_mixture_meV_per_atom": 46}, "notes_on_the_results": {"notes": ["Another structure of this formula, one from Alexandria in space group Pnma, lies 6 meV per atom below the crystal. That structure has a formation energy of 0.010 eV per atom and 22.4 Å³ per atom, and is listed with 12 atoms in its primitive cell. On its own mesh of k-points, that structure's gap is zero in r²SCAN.", "No lower state came from starting with parallel or opposed spins."]}, "run_times": {"relaxation_and_ground_state": ["The learned potential PET-MAD, first guess at the structure, which DFT may not use (6 atoms): 14 s on 4 vCPUs (AMD EPYC).", "r²SCAN single point, 11 runs: from 12 s (6 atoms, 300 k-points, light settings) to 60 s (12 atoms, 150 k-points, spin-polarised, light settings) on 4 vCPUs (Intel Xeon), summing to 4.8 min.", "r²SCAN single point, 2 runs (12 atoms, 210 k-points, spin-polarised, light settings): 16 to 23 s each on 16 vCPUs (Intel Xeon).", "r²SCAN relaxation (6 atoms, 320 k-points, 6 steps): 26 s on 4 vCPUs (Intel Xeon).", "r²SCAN relaxation (6 atoms, 648 k-points, 8 steps): 24 s on 16 vCPUs (Intel Xeon).", "r²SCAN single point with band energies (6 atoms, 320 k-points, bands at 261 k-points): 13 s on 16 vCPUs (Intel Xeon).", "r²SCAN single point with density of states (6 atoms, 144 k-points, 1,152-point k-mesh for the density of states): 11 s on 4 vCPUs (Intel Xeon).", "r²SCAN+SOC single point with density of states (6 atoms, 144 k-points, 1,152-point k-mesh for the density of states): 18 s on 16 vCPUs (Intel Xeon).", "Together these used 48 vCPU-minutes."]}}